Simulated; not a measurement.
{"formula": "La3FeAg", "space_group": "C2/m", "property": "plasma frequency and Fermi velocity", "method": {"name": "r²SCAN", "program": "The DFT code and BoltzTraP2 26.3.1", "known_error": "In our tests on 28 metals, its plasma frequencies missed the measured ones by 13% in the median and were mostly too high, most of all in the magnets Fe and FeSn, at 1.7 and 2.6 times the measured."}, "notes": ["BoltzTraP2 interpolated the bands from 1513 irreducible k-points. The sums over the Fermi surface are at 300 K, without spin–orbit coupling. The plasma frequency is Drude's, unscreened. All electrons are taken to have one mean free path λ, which isn't calculated. Correlations that make electrons heavier are left out.", "These are the figures of the magnetic order that is given, and can change much with that order.", "The remaining notes are on the crystal's structure and ground state.", "r²SCAN puts the magnetic metals Cr, Fe and Co too low in energy beside many of their compounds, so one that has been made can seem unstable, most of all where that element is among its competing phases.", "r²SCAN can give a metal moments that are too large, or that the real one lacks, and can choose the wrong order."], "values": {"plasma_frequency_eV": 2.04, "rms_fermi_velocity_1e5_m_per_s": 2.36, "resistivity_times_mean_free_path_1e-16_ohm_m2": 30.2, "lowest_plasma_frequency_eV": 1.9, "highest_plasma_frequency_eV": 2.12, "resistivity_times_mean_free_path_along_best_axis_1e-16_ohm_m2": 27.4, "resistivity_times_mean_free_path_along_worst_axis_1e-16_ohm_m2": 35.0, "spin_polarisation_of_current_percent": 17}, "structure": {"cell": {"a": 16.741, "b": 4.055, "c": 8.723, "beta": 95.82}, "sites": [["La", "4i", 0.0596, 0, 0.3063], ["La", "4i", 0.2374, 0, 0.6909], ["La", "4i", 0.3982, 0, 0.0532], ["Fe", "4i", 0.2229, 0, 0.0469], ["Ag", "4i", 0.4137, 0, 0.4239]], "relaxed_in": "r²SCAN", "starting_structure": "a calculated one from the Alexandria database"}, "ground_state": {"method": "r²SCAN", "program": "dft", "energy_above_hull_meV_per_atom": 93, "magnetic_order": "ferromagnetic"}, "notes_on_the_results": {"notes": ["The plasma frequency is 2.12 eV along b, 2.09 normal to the ab plane and 1.90 along a, with a root mean square of 2.04.", "The resistivity times λ is 27.4 × 10⁻¹⁶ Ω m² along b, 29.2 at 7° from the normal to the ab plane and 35.0 at 7° from a, with a harmonic mean of 30.2.", "The mean plasma frequency is 1.56 eV for the majority spin and 1.31 eV for the minority spin, which add in squares. In these sums the two spins have 0.42 and 0.43 states per eV and atom, with root-mean-square velocities of 2.57 and 2.13 × 10⁵ m/s. With one relaxation time, the current's spin polarisation is 17%, in favour of the majority spin."]}, "run_times": {"this_property": ["r²SCAN single point with band energies, 9 runs (10 atoms, 384 k-points, spin-polarised): from 67 s (bands at 80 k-points) to 2.1 min (bands at 575 k-points) on 16 vCPUs (AMD EPYC), summing to 16 min.", "BoltzTraP2, band interpolation and Boltzmann transport, 4 runs (10 atoms): from 4 s (17 bands, 213 irreducible k-points) to 14 s (17 bands, 1,513 irreducible k-points) on 4 vCPUs (AMD EPYC), summing to 30 s.", "Together these used 4.3 vCPU-hours."]}}